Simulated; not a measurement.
{"formula": "AgBr", "space_group": "Fm-3m", "property": "quasiparticle band gap", "method": {"name": "G₀W₀ from r²SCAN with the DFT code's correction for the incomplete basis, without phonons or spin–orbit coupling, but for the values that name the coupling", "program": "The DFT code, with the basis correction from", "known_error": "In our tests on 29 compounds of Ag, G₀W₀ from r²SCAN with the basis correction and the self-energy's diagonal alone missed 16 measured band gaps by 0.2 eV on average (by 7% in the median) and by 0.4 at worst, and was too wide in 4 and too narrow in 12. It lay from 0.27 eV below to 0.70 eV above the 13 measured optical gaps, which excitons can lower, and differed from them by 9% in the median. Spin–orbit coupling was included in those tests."}, "notes": ["For the gap with spin–orbit coupling, each band edge is moved as the coupling moves it in r²SCAN.", "Excitons absorb light below this gap: in our calculations on halides by 0.1 eV in a network with a narrow gap, as in PbI₂, and by 0.5 to 2.3 eV where the gap is wide or the complexes are separate, as in NaCl, LiF and Cs₂TiBr₆."], "values": {"band_gap_eV": 2.6, "gap_type": "indirect", "valence_top_at": "L", "conduction_bottom_at": "Γ", "least_direct_gap_eV": 4.11, "least_direct_gap_at": "Γ", "numerical_error_eV": 0.25, "quasiparticle_weight_at_valence_top": 0.78, "quasiparticle_weight_at_conduction_bottom": 0.82, "gap_between_the_same_states_in_r²SCAN_eV": 1.29, "gap_between_the_same_states_with_bare_exchange_eV": 9.1, "band_gap_with_spin_orbit_eV": 2.52, "least_direct_gap_with_spin_orbit_eV": 3.94}, "measured": ["The measured band gap is 2.69 eV, an indirect gap, at 4.2 K, by optical absorption, on a pure crystal, taken here to be of the form with space group Fm-3m (Joesten, thesis, 1966).", "A measured gap includes the effects of vibrations and of spin–orbit coupling, which usually narrow it, and an optical one is lower again by the exciton's binding. Where the gap is indirect, a value that isn't said to be direct or indirect may be the lowest direct gap.", "Measured: band gap 2.68 eV.", "Measured: band gap 2.5 eV (powder, UV-vis diffuse reflectance).", "Measured on AgBr (phase not stated): smallest direct gap 4.44 eV (4.2 K, exciton peak plus binding energy, optical absorption)."], "structure": {"cell": {"a": 5.786}, "sites": [["Ag", "4a", 0, 0, 0], ["Br", "4b", 0.5, 0.5, 0.5]], "relaxed_in": "r²SCAN", "starting_structure": "a measured one from the Crystallography Open Database"}, "ground_state": {"method": "r²SCAN", "program": "dft", "energy_above_hull_meV_per_atom": 0, "band_gap_eV": 1.29, "magnetic_order": "none"}, "notes_on_the_results": {"notes": ["On 512 k-points, with the screening and the empty bands cut off at 100 eV, G₀W₀'s gap is an unconverged 2.01 eV between the final edge states. Extrapolating the mesh, from 128 and 512 points, changes that by −0.01 eV. The DFT code's own correction for the incomplete basis, taken from two further runs on that finer mesh, one without it and one with it and with the program's own choice of bands and screening cutoff, changes it by +0.60 eV. The numerical error is about ±0.25 eV, mostly from the basis. The basis's share of that error isn't measured for this crystal, but is taken as 40% of the correction, and at least 0.25 eV.", "G₀W₀ more than doubles r²SCAN's gap, so it depends more than usual on that start. In our tests on 14 such crystals (with an extrapolated basis), a start from HSE06 gave 0.1 to 1.3 eV more, with a median of 0.45.", "The compact d levels of Ag converge very slowly with the basis in GW, so where they form a band edge, the gap rests on the DFT code's correction for that basis, and may be off by a few tenths of an eV.", "As is usual, this G₀W₀ takes only the self-energy's diagonal, and linearises the quasiparticle equation. The weights Z are from the runs without the basis correction.", "The DFT code gives the quasiparticle levels and their correction for the basis, and our own scripts extrapolate them in k-points and interpolate them onto a denser mesh of k-points."]}, "run_times": {"this_property": ["G₀W₀@r²SCAN quasiparticle energies with their ground state, 2 runs (2 atoms, 123 bands, 100 eV screening cutoff): 11 s (128 k-points) and 27 s (8×8×8 k-mesh) on 4 vCPUs (Intel Xeon).", "r²SCAN single point with band energies, 2 runs (2 atoms, 6×6×6 k-mesh): 3 s (bands at 1 k-point) and 7 s (bands at 10 k-points) on 4 vCPUs (Intel Xeon).", "G₀W₀@r²SCAN quasiparticle energies without the basis correction, with their ground state (2 atoms, 8×8×8 k-mesh, 123 bands, 100 eV screening cutoff): 43 s on 4 vCPUs (Intel Xeon).", "G₀W₀@r²SCAN quasiparticle energies with the basis correction, with their ground state (2 atoms, 8×8×8 k-mesh, 86 bands, 100 eV screening cutoff): 44 s on 4 vCPUs (Intel Xeon).", "r²SCAN+SOC single point with band energies (2 atoms, 6×6×6 k-mesh, with a search for the band edges over many further k-points): 7 s on 4 vCPUs (Intel Xeon).", "Together these used 9.5 vCPU-minutes."]}}